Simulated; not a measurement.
{"formula": "MgGa2HfO6", "space_group": "R3", "property": "elastic stiffness", "method": {"name": "r²SCAN, from the stresses under strains of about 1% with the atoms relaxed, at 0 K", "program": "dft", "known_error": "In our tests of r²SCAN on semiconductors and insulators without moments, the bulk modulus was typically 6% from the measured one (167 crystals), and the shear modulus 4%, mostly too high (57)."}, "notes": ["The constants are the independent ones, in Voigt's notation, with x along a and y in the plane of a and b.", "The first three moduli are a polycrystal's, as Hill's means of Reuss's and Voigt's bounds, and they give the sound speeds and the Debye temperature. The hydrostatic bulk modulus is a single crystal's, in the limit of zero pressure. The minimum conductivity is Cahill's estimate of what vibrations alone would carry in the same solid fully disordered, at high temperature, and isn't the crystal's.", "An elastically stable crystal can still have unstable vibrations.", "The values leave out spin–orbit coupling.", "The remaining notes are on the crystal's structure and ground state.", "The gap in r²SCAN is typically 20 to 30% too narrow, by our tests."], "structure": {"cell": {"a": 5.135, "c": 13.775}, "sites": [["Mg", "3a", 0, 0, 0], ["Ga", "3a", 0, 0, 0.2137], ["Ga", "3a", 0, 0, 0.7077], ["Hf", "3a", 0, 0, 0.4964], ["O", "9b", 0.0405, 0.3528, 0.7729], ["O", "9b", 0.0441, 0.6869, 0.2725]], "relaxed_in": "r²SCAN", "starting_structure": "a calculated one from the Alexandria database"}, "values": {"bulk_modulus_GPa": 188, "shear_modulus_GPa": 82.8, "young_modulus_GPa": 217, "poisson_ratio": 0.31, "elastically_stable": true, "elastic_constants_GPa": {"C11": 337, "C12": 163, "C13": 109, "C33": 279, "C44": 75.6, "C14": 19.2, "C15": -4.9}, "density_g_per_cm3": 6.94, "hydrostatic_bulk_modulus_GPa": 186, "bulk_modulus_bounds_GPa": [186, 191], "shear_modulus_bounds_GPa": [80.0, 85.6], "universal_anisotropy_index": 0.38, "bulk_over_shear_modulus": 2.28, "young_moduli_along_x_y_z_GPa": [234, 234, 231], "linear_compressibilities_along_x_y_z_per_TPa": [1.47, 1.47, 2.44], "longitudinal_sound_speed_km_per_s": 6.56, "transverse_sound_speed_km_per_s": 3.45, "mean_sound_speed_km_per_s": 3.86, "debye_temperature_K": 525, "minimum_lattice_thermal_conductivity_W_per_m_K": 1.6}, "ground_state": {"method": "r²SCAN", "program": "dft", "energy_above_hull_meV_per_atom": 103, "magnetic_order": "none"}, "run_times": {"this_property": ["r²SCAN relaxation in a fixed cell for the elastic constants, 4 runs (10 atoms, 6×6×6 k-mesh): from 13 s (4 steps) to 22 s (5 steps) on 16 vCPUs (AMD EPYC), summing to 68 s."]}}